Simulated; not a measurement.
{"material": "amorphous SiO₂/largely crystalline HfO₂ with an oxide layer of 75% Mg and 25% Y", "family": "dipole layers between amorphous silica and largely crystalline hafnia", "design": {"dopant": "Mg", "codopant": "Y", "share": 25}, "added_cations_1e14_per_cm2": {"Mg": 5.44, "Y": 1.81}, "method": "Learned potentials made this structure. NEP89 quenched the two films, and PET-MAD relaxed them, and then, with every mass set to 25 u, melted the middle of the stack at 5000 K, held it at 3200 K for 4.5 ps, cooled it to 1400 K in 9 ps and then to 100 K, and relaxed it. r²SCAN at 500 eV (PAW, Γ point, dipole correction) then relaxed it for up to 12 steps, towards 0.12 eV/Å. Atoms tagged 0 stayed where the potentials put them, and those tagged 2 moved as one body. The undoped stacks' and crystalline oxides' values were calculated beforehand in the DFT code, with the same PAW files. A threshold shift is the vacuum step of a blank, which is the same stack with a layer of HfO₂, less this stack's.", "check_against_measurements": "This method missed its check: for six elements, differences between mean shifts were 0.32 V off, where 0.25 was allowed and predicting no change gives 0.44. That supports a large change's direction, and not its size. The other quantities are unchecked. Measured with Y alone, in other stacks: −0.14 V for 0.1 nm of its oxide, and −0.22 V for 0.7 nm (Zheng et al., IEEE Transactions on Electron Devices, 2022).", "limits": "There is no silicon channel, gate metal or fixed charge, and the layer was put at the interface by hand. The potentials have no explicit long-range electrostatics. PET-MAD's energies favour large dipoles more than r²SCAN's do, so it probably exaggerates differences between layers. The slab's free faces can set its gap. The melt's height is fixed by an assumed volume for each oxide, which the added thickness mostly repeats.", "note": "This is one small glass. Its step scatters from glass to glass by 0.6 to 1.2 V, depending on the layer, so only the mean of many is a prediction. A state's shares are as the DFT code divides it among the atoms, and another division would give other shares.", "zero_of_the_shifts": "The blank only adds HfO₂ to HfO₂, which should shift nothing, yet its vacuum step lies 0.26 ± 0.05 V from that of the stack with no layer, for an unknown cause. So the zero of these shifts is unsure by about that much, and those from the blank were mostly more negative than the measured ones.", "threshold_shift_of_all_cells_V": {"mean": -0.3, "standard_error": 0.068, "cells": 128, "mean_from_the_stack_with_no_layer": -0.035}, "r2SCAN": {"vacuum_step_hafnia_less_silica_eV": -0.484, "slab_gap_eV": 3.849, "highest_filled_state_shares": {"O": 0.95, "Si": 0.0, "Hf": 0.05, "Mg": 0.0, "Y": 0.0}, "lowest_empty_state_shares": {"O": 0.54, "Si": 0.03, "Hf": 0.34, "Mg": 0.06, "Y": 0.02}, "threshold_shift_V": -0.931, "largest_force_left_eV_per_angstrom": 0.093, "dopants": {"Mg": {"effective_coordination_number": 4.51, "oxygen_bond_angstrom": 2.037, "share_of_its_oxygens_on_Si": 0.45, "share_of_its_oxygens_on_Hf": 0.65}, "Y": {"effective_coordination_number": 5.15, "oxygen_bond_angstrom": 2.272, "share_of_its_oxygens_on_Si": 0.56, "share_of_its_oxygens_on_Hf": 0.44}}, "Si_O_Si_bridges": 41, "oxygens_on_one_Si": 14, "O_O_bonds": 0}, "structure_from_the_learned_potentials": {"cell_angstrom": [10.5, 10.5, 28.0], "elements": "O O O O O Si Si O Si Si Si O Si Si O O O Si O Si Si O O Si Si Si O O O O O Si O O O O O O O O Si O O O Si O O O O O O O O Si O O O Si Si O Si Si Si O Si O Si O O O O O Hf O O O Hf O Hf O O O O O O O Hf O O O Hf Hf O O O O Hf O O O O O O Hf Hf O Hf O Hf O O Hf O O Hf Hf O O Hf O Hf O Hf O Hf O Hf O O Hf O Hf O O Hf O O O O O O O Hf Hf Mg Mg O O Mg Y O O Mg Mg Y O O O Mg O O", "tags": "10101100000011110010110100110001001100111010000101011100101101001011011021122222121211221221222121211111111222211122211221121112221212122121121111111111111111111", "positions_angstrom": [[0.228, 8.693, 11.526], [6.463, 9.793, 5.151], [7.244, 4.388, 12.224], [7.145, 3.904, 5.532], [5.539, 2.749, 13.492], [9.263, 0.799, 8.868], [5.062, 9.721, 5.989], [4.737, 3.018, 6.075], [2.286, 0.317, 6.069], [1.471, 7.931, 7.338], [6.609, 5.971, 8.424], [3.157, 4.156, 7.805], [2.87, 5.359, 11.897], [8.89, 4.476, 11.891], [1.08, 8.003, 8.936], [4.33, 5.134, 12.572], [5.326, 6.929, 8.05], [5.747, 4.28, 6.267], [1.9, 4.383, 12.784], [3.699, 2.698, 7.265], [0.606, 9.134, 10.006], [5.323, 3.105, 10.786], [3.79, 0.089, 5.433], [6.295, 2.974, 12.093], [8.681, 3.822, 6.1], [6.807, 9.943, 8.418], [9.764, 9.942, 9.563], [4.834, 7.73, 11.307], [4.597, 8.189, 5.879], [6.177, 4.528, 7.818], [0.676, 4.201, 8.444], [4.182, 2.238, 10.036], [8.748, 3.639, 7.72], [8.982, 10.395, 5.212], [9.648, 3.228, 12.622], [6.724, 6.316, 10.005], [1.889, 9.407, 6.78], [8.011, 6.479, 7.704], [9.784, 2.139, 9.617], [7.623, 0.784, 8.851], [2.192, 4.19, 9.134], [4.516, 2.015, 8.484], [1.12, 6.461, 15.251], [9.978, 0.842, 7.428], [9.97, 1.032, 5.812], [5.452, 10.163, 7.528], [8.366, 7.775, 5.389], [2.65, 2.86, 10.005], [2.732, 6.909, 7.085], [1.569, 1.003, 12.129], [0.962, 0.732, 5.205], [1.899, 10.132, 9.944], [4.046, 0.86, 10.869], [3.673, 8.039, 12.424], [9.45, 2.54, 5.453], [2.49, 1.681, 6.942], [9.462, 5.832, 12.598], [7.912, 9.303, 5.73], [6.38, 7.76, 10.734], [6.564, 9.015, 9.729], [9.066, 6.73, 6.444], [9.536, 3.314, 15.936], [4.341, 6.862, 6.74], [4.889, 5.607, 5.835], [2.622, 0.213, 11.257], [9.337, 5.275, 5.762], [9.722, 3.65, 9.018], [7.395, 1.791, 11.949], [0.046, 7.358, 6.774], [2.536, 5.314, 10.274], [9.168, 4.53, 10.273], [7.828, 9.237, 7.364], [9.628, 9.355, 21.309], [9.246, 5.796, 19.182], [3.964, 9.27, 19.164], [0.24, 0.605, 21.03], [6.959, 7.604, 22.4], [5.808, 2.354, 22.839], [4.368, 2.353, 21.32], [3.0, 9.346, 22.782], [9.462, 9.431, 19.183], [0.556, 5.855, 22.845], [4.178, 5.85, 19.021], [5.808, 5.858, 22.839], [4.968, 2.786, 16.422], [9.434, 4.444, 17.115], [6.96, 4.105, 22.405], [2.998, 5.849, 22.793], [7.35, 0.355, 14.666], [0.241, 4.103, 21.033], [9.625, 2.355, 21.312], [3.153, 7.482, 18.669], [2.962, 0.603, 20.834], [5.488, 4.103, 21.023], [2.999, 2.345, 22.798], [9.815, 8.615, 14.207], [9.626, 5.855, 21.308], [10.132, 1.993, 16.654], [0.556, 2.352, 22.849], [6.792, 7.544, 15.294], [9.483, 2.437, 19.217], [4.425, 2.38, 19.114], [7.498, 2.247, 17.74], [8.196, 3.973, 18.73], [0.945, 5.336, 16.849], [2.146, 0.878, 17.594], [0.374, 8.318, 15.875], [5.489, 7.601, 21.014], [4.371, 5.851, 21.319], [2.966, 7.591, 20.834], [8.247, 2.358, 22.777], [8.627, 7.657, 18.683], [5.158, 5.379, 15.371], [4.403, 8.008, 13.859], [1.708, 7.6, 22.419], [1.706, 4.1, 22.425], [8.216, 4.105, 20.82], [2.296, 2.182, 14.724], [5.869, 6.674, 16.801], [8.216, 0.609, 20.82], [6.956, 0.605, 22.403], [1.376, 7.114, 17.785], [3.826, 0.588, 18.393], [8.247, 9.355, 22.77], [4.503, 3.992, 17.961], [2.661, 4.439, 17.061], [9.119, 0.674, 18.135], [2.963, 4.092, 20.841], [0.557, 9.352, 22.846], [4.373, 9.351, 21.311], [9.248, 7.589, 16.765], [1.708, 0.601, 22.421], [1.942, 9.578, 15.118], [0.244, 7.605, 21.025], [8.503, 1.614, 13.594], [5.808, 9.355, 22.833], [8.248, 5.858, 22.772], [10.338, 10.065, 16.746], [8.218, 7.602, 20.817], [6.777, 7.649, 18.261], [2.937, 9.457, 12.275], [5.486, 0.605, 21.018], [1.236, 0.928, 15.822], [6.467, 1.29, 16.276], [9.234, 7.783, 12.444], [1.04, 2.55, 13.138], [0.228, 4.041, 15.116], [8.192, 2.923, 15.117], [3.92, 9.08, 15.48], [3.944, 3.672, 14.553], [4.815, 0.105, 16.671], [6.407, 4.814, 17.937], [8.043, 9.069, 15.566], [0.791, 9.854, 13.139], [5.982, 6.38, 13.553], [4.12, 7.696, 16.896], [7.612, 10.304, 17.165], [7.297, 7.755, 12.07], [0.506, 5.41, 13.714], [10.333, 0.945, 14.035], [2.491, 6.917, 12.285]]}, "structure_after_r2SCAN": {"cell_angstrom": [10.5, 10.5, 28.0], "elements": "O O O O O Si Si O Si Si Si O Si Si O O O Si O Si Si O O Si Si Si O O O O O Si O O O O O O O O Si O O O Si O O O O O O O O Si O O O Si Si O Si Si Si O Si O Si O O O O O Hf O O O Hf O Hf O O O O O O O Hf O O O Hf Hf O O O O Hf O O O O O O Hf Hf O Hf O Hf O O Hf O O Hf Hf O O Hf O Hf O Hf O Hf O Hf O O Hf O Hf O O Hf O O O O O O O Hf Hf Mg Mg O O Mg Y O O Mg Mg Y O O O Mg O O", "tags": "10101100000011110010110100110001001100111010000101011100101101001011011021122222121211221221222121211111111222211122211221121112221212122121121111111111111111111", "positions_angstrom": [[0.238, 8.687, 11.478], [6.463, 9.793, 5.151], [7.212, 4.414, 12.162], [7.145, 3.904, 5.532], [5.55, 2.737, 13.428], [9.259, 0.812, 8.865], [5.062, 9.721, 5.989], [4.737, 3.018, 6.075], [2.286, 0.317, 6.069], [1.471, 7.931, 7.338], [6.609, 5.971, 8.424], [3.157, 4.156, 7.805], [2.862, 5.379, 11.823], [8.847, 4.504, 11.818], [1.073, 7.991, 8.927], [4.309, 5.134, 12.505], [5.326, 6.929, 8.05], [5.747, 4.28, 6.267], [1.865, 4.395, 12.655], [3.699, 2.698, 7.265], [0.614, 9.146, 9.971], [5.269, 3.176, 10.743], [3.79, 0.089, 5.433], [6.272, 2.999, 12.018], [8.681, 3.822, 6.1], [6.807, 9.943, 8.418], [9.763, 9.955, 9.554], [4.794, 7.732, 11.175], [4.597, 8.189, 5.879], [6.177, 4.528, 7.818], [0.676, 4.201, 8.444], [4.157, 2.262, 10.024], [8.748, 3.639, 7.72], [8.982, 10.395, 5.212], [9.616, 3.241, 12.493], [6.733, 6.316, 9.996], [1.889, 9.407, 6.78], [8.011, 6.479, 7.704], [9.789, 2.15, 9.61], [7.622, 0.792, 8.83], [2.186, 4.197, 9.115], [4.516, 2.015, 8.484], [1.057, 6.467, 15.102], [9.978, 0.842, 7.428], [9.97, 1.032, 5.812], [5.452, 10.163, 7.528], [8.366, 7.775, 5.389], [2.623, 2.869, 9.987], [2.732, 6.909, 7.085], [1.548, 1.009, 12.03], [0.962, 0.732, 5.205], [1.914, 10.133, 9.868], [4.048, 0.883, 10.848], [3.673, 8.04, 12.324], [9.45, 2.54, 5.453], [2.49, 1.681, 6.942], [9.418, 5.856, 12.517], [7.912, 9.303, 5.73], [6.365, 7.76, 10.709], [6.589, 9.02, 9.723], [9.066, 6.73, 6.444], [9.508, 3.295, 15.744], [4.341, 6.862, 6.74], [4.889, 5.607, 5.835], [2.621, 0.219, 11.192], [9.337, 5.275, 5.762], [9.722, 3.656, 9.006], [7.366, 1.834, 11.766], [0.046, 7.358, 6.774], [2.559, 5.349, 10.199], [9.132, 4.572, 10.206], [7.828, 9.237, 7.364], [9.609, 9.389, 21.086], [9.258, 5.812, 18.947], [3.941, 9.31, 18.948], [0.222, 0.639, 20.807], [6.94, 7.638, 22.178], [5.789, 2.389, 22.617], [4.349, 2.387, 21.097], [2.981, 9.38, 22.559], [9.415, 9.442, 18.984], [0.537, 5.889, 22.623], [4.168, 5.934, 18.758], [5.789, 5.892, 22.617], [4.932, 2.772, 16.263], [9.356, 4.453, 16.882], [6.941, 4.14, 22.183], [2.98, 5.884, 22.571], [7.31, 0.319, 14.399], [0.222, 4.137, 20.81], [9.606, 2.389, 21.089], [3.081, 7.542, 18.47], [2.944, 0.637, 20.612], [5.469, 4.137, 20.801], [2.98, 2.379, 22.576], [9.778, 8.657, 14.099], [9.608, 5.889, 21.086], [10.116, 1.997, 16.486], [0.537, 2.386, 22.626], [6.745, 7.493, 15.209], [9.464, 2.48, 19.003], [4.436, 2.424, 18.923], [7.47, 2.262, 17.539], [8.157, 4.0, 18.52], [0.882, 5.338, 16.691], [2.241, 0.962, 17.395], [0.362, 8.336, 15.768], [5.47, 7.635, 20.791], [4.352, 5.885, 21.096], [2.947, 7.625, 20.611], [8.228, 2.393, 22.555], [8.593, 7.676, 18.488], [5.071, 5.366, 15.319], [4.422, 8.004, 13.739], [1.689, 7.634, 22.196], [1.687, 4.134, 22.202], [8.197, 4.139, 20.598], [2.282, 2.18, 14.562], [5.765, 6.704, 16.732], [8.197, 0.643, 20.598], [6.938, 0.64, 22.18], [1.306, 7.139, 17.596], [3.914, 0.628, 18.169], [8.228, 9.39, 22.547], [4.462, 4.02, 17.758], [2.599, 4.445, 16.866], [9.096, 0.7, 17.968], [2.944, 4.127, 20.618], [0.538, 9.387, 22.624], [4.354, 9.385, 21.089], [9.187, 7.649, 16.569], [1.689, 0.635, 22.198], [1.916, 9.6, 14.944], [0.225, 7.64, 20.802], [8.49, 1.565, 13.399], [5.789, 9.389, 22.61], [8.229, 5.893, 22.55], [10.434, 10.079, 16.686], [8.199, 7.637, 20.595], [6.737, 7.705, 18.11], [2.944, 9.464, 12.195], [5.467, 0.639, 20.795], [1.239, 0.942, 15.694], [6.497, 1.329, 16.021], [9.208, 7.804, 12.377], [1.003, 2.563, 13.028], [0.203, 4.012, 14.926], [8.167, 2.854, 14.929], [3.918, 9.138, 15.295], [3.89, 3.668, 14.442], [4.873, 0.113, 16.44], [6.37, 4.828, 17.774], [7.999, 9.024, 15.368], [0.788, 9.855, 13.075], [5.975, 6.333, 13.517], [4.042, 7.77, 16.712], [7.652, 10.348, 16.891], [7.257, 7.776, 12.054], [0.482, 5.421, 13.581], [10.308, 0.954, 13.904], [2.48, 6.932, 12.207]]}, "run_times": ["melt and quench of 2 cells with the learned potential PET-MAD, 64 runs (161 atoms): 2,203 to 5,291 s each on 4 vCPUs (AMD EPYC, Intel Xeon).", "r²SCAN relaxation, 128 runs (161 atoms): 107 to 1,640 s each on 16 vCPUs (AMD EPYC, Intel Xeon).", "HSE06 single point, 4 runs (161 atoms): 355 to 599 s each on 16 vCPUs (AMD EPYC)."]}